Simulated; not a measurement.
{"formula": "Au5Sb4", "space_group": "I4/m", "property": "orbital make-up of the electronic states", "method": {"name": "r²SCAN+rVV10, with Löwdin's projections of the states", "program": "our DFT code", "known_error": "In our tests on 61 crystals, our DFT code and VASP agreed within 0.05 eV on a centre and 1 point on a share nine times in ten, but another choice of orbitals often changes a share by 10 to 60% of itself, and typically moves a centre by 0.1 eV, or by 0.3 for an early metal's d and 0.7 for a metal's p."}, "notes": ["Our DFT code projects the states on free atoms' orbitals, made orthogonal by Löwdin's method, and our own script averages over energy, so counts and shares are approximate.", "A shell's centre is the mean energy of the middle 80% of its filled states, over all its element's atoms, and its marks are the means around their 10% and 90% points. Its count includes its share of the bonds, so a formally empty shell has one too.", "Energies are from the Fermi level, and states are counted down to −12 eV, or −17 for Sb 5s and Sb 5p. A shell may have gaps between its marks, so its centre is a mean and needn't be a level. Weight in a distant band can pull a mark far out, and the centre too.", "Densities of states are of both spins, and are converged to about 5%, except beside narrow peaks and in dips. Those at the Fermi level are averaged over about 0.1 eV, so beside a steep edge they take in its tail.", "The rest of the states lies in shells that aren't named, such as most elements' outer s, or in no orbital, as between the atoms. Most metals' empty p shells aren't projected on, so their neighbours' counts and shares take in part of that weight.", "These states are calculated without spin–orbit coupling, which would split Au 5d and Sb 5p."], "values": {"filled_shells": {"Au 5d": {"electrons_per_atom": 9.7, "centre_eV": -4.54, "lower_mark_eV": -5.9, "upper_mark_eV": -3.2}, "Sb 5s": {"electrons_per_atom": 1.8, "centre_eV": -9.47, "lower_mark_eV": -11.4, "upper_mark_eV": -2.8}, "Sb 5p": {"electrons_per_atom": 3.4, "centre_eV": -3.58, "lower_mark_eV": -6.5, "upper_mark_eV": -0.6}}, "states_at_the_fermi_level_per_eV_per_atom": 0.47, "mean_states_per_eV_per_atom_in_ranges_from_the_fermi_level": {"−1.5 to 0 eV": 0.42, "−0.3 to 0 eV": 0.46, "0 to 0.3 eV": 0.39, "0 to 1.5 eV": 0.35}, "shares_at_the_fermi_level_percent": {"Sb 5p": 66, "Au 5d": 15, "Sb 5s": 4, "the rest": 15}, "states_at_the_fermi_level_per_eV_per_atom_of_its_element": {"Au 5d": 0.13, "Sb 5s": 0.047, "Sb 5p": 0.7}}, "structure": {"cell": {"a": 8.918, "c": 5.471}, "sites": [["Au", "2a", 0, 0, 0], ["Au", "8h", 0.2041, 0.4222, 0], ["Sb", "8h", 0.1275, 0.7188, 0]], "relaxed_in": "r²SCAN+rVV10", "starting_structure": "a calculated one from the Alexandria database"}, "ground_state": {"method": "r²SCAN+rVV10", "program": "our DFT code", "energy_above_hull_meV_per_atom": 113, "magnetic_order": "none"}, "notes_on_the_results": {"notes": ["Within 1.5 eV of the Fermi level the density of states, per eV and atom and averaged over about 0.1 eV, is highest (0.55) at −1.30 eV. Within 1.5 eV of the Fermi level it is lowest (0.27) at −0.40 eV.", "The remaining notes are on the crystal's structure and ground state.", "Another structure of this formula, one from OQMD in space group P2_1/c, lies 68 meV per atom below the crystal."]}, "run_times": {"this_property": ["Our DFT code, r²SCAN+rVV10 single point with density of states (9 atoms, 8×8×8 k-mesh, 14×14×14 k-mesh for the density of states): 24 s on 16 vCPUs (AMD EPYC)."]}}